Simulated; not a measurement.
{"series": "On fluorinated β-Ga₂O₃(010), with 11.6 F per nm², Al(CH₃)₂L hands one L to one Ga atom, and leaves with one of the surface's halogen atoms", "what_changes": "the ligand L", "about": "These values are gathered from the members' own records, and the series may have further members that aren't given here. A pair of members is compared in the methods that have both. The methods disagree on it if two put it in opposite orders, each by more than any stated margin, and it's otherwise too close to tell if one is within that margin. Signs are counted likewise. A percentage is null where the mean size is within the margin. Agreement between methods doesn't show that they're right.", "quantities": [{"quantity": "the barrier from the lowest earlier minimum on the surface to the saddle, in eV", "methods_and_checks": ["A model of a step in thermal atomic layer etching. Materials and reagents are varied systematically, so this pair needn't be a known or workable etch. A star marks what is bound to the surface. Each gas is the one written molecule, though some would condense or form dimers, as those of Al and Ga do strongly. Plane-wave PAW DFT on slabs in the DFT code, with no zero-point terms. A learned potential proposed the structures, r²SCAN+rVV10 converged them, and any other method is a single point on those. This sort missed our check against the temperatures at which chlorosilanes begin to exchange Cl for F on fluoride powders, which tests only an order. Over 14 cases, the path's highest point over the free reagent in r²SCAN+rVV10 put 16 of 22 like pairs (73%) in the measured order, where the mark was 75% and chance gives 50%. No other reagent or sort of surface was tested. Si(CH₃)₄, which doesn't react, lay above SiCl₄ on 5 of the 5 fluorides that have both values, where the mark was 5 of 6. No single step's measured barrier was found. RPBE has no dispersion term, so can put a state that dispersion binds, as it does a large adsorbed molecule, far too high. The methods' agreement is therefore also counted without it. A search with twice the effort and another seed led DFT to a highest saddle or a product over 0.1 eV lower in 8 of 28 repeated cases (by up to 1.19 eV), and to another sort of outcome in 3. On bare oxides alone, it found a lower one in 4 of 7. "], "members": [{"member": "CH₃", "note": "F* + Al(CH₃)₃ → CH₃* + AlF(CH₃)₂. Al goes to a bridging F that isn't bonded to that Ga atom. The path starts with the metal atom's site already opened, whose barrier is unknown. In r²SCAN+rVV10 this path's own products lie 1.1 eV above the saddle. It's on the prepared surface, which can rebuild to a lower form. Its path's highest saddle is another motion's."}, {"member": "Cl", "note": "F* + AlCl(CH₃)₂ → Cl* + AlF(CH₃)₂. Al goes to a terminal F that isn't bonded to that Ga atom. The Al–F bond is already made at the path's start, and its forming may have a barrier. In r²SCAN+rVV10 this path's own products lie 1.4 eV above the saddle. Once the gas had left, the ligand moved to another atom. It's on the prepared surface, which can rebuild to a lower form.", "r²SCAN+rVV10": 0.44, "HSE06-D3(BJ)": 0.45, "rev-vdW-DF2": 0.39, "RPBE": 0.41, "ωB97M-V": 0.36}, {"member": "H", "note": "F* + AlH(CH₃)₂ → H* + AlF(CH₃)₂. Al goes to a bridging F of the same Ga atom. In r²SCAN+rVV10 this path's own products lie 1.3 eV above the saddle. It's on the prepared surface, which can rebuild to a lower form.", "r²SCAN+rVV10": 0.51, "HSE06-D3(BJ)": 0.47, "rev-vdW-DF2": 0.43, "RPBE": 0.38}], "agreement": {"margin": 0.03, "all methods but RPBE": {"on_each_member's_sign": {"agree": 2, "disagree": 0}, "on_each_pair's_order": {"agree": 0, "disagree": 0, "too_close_to_tell": 1}}, "all methods": {"on_each_member's_sign": {"agree": 2, "disagree": 0}, "on_each_pair's_order": {"agree": 0, "disagree": 0, "too_close_to_tell": 1}}, "HSE06-D3(BJ) against r²SCAN+rVV10": {"on_each_member's_sign": {"agree": 2, "disagree": 0}, "on_each_pair's_order": {"agree": 0, "disagree": 0, "too_close_to_tell": 1}, "mean_difference": -0.015, "mean_absolute_difference_as_percent_of_the_mean_size": 5.3, "mean_absolute_difference_in_changes_between_members_as_percent_of_their_mean_size": 71.4}, "rev-vdW-DF2 against r²SCAN+rVV10": {"on_each_member's_sign": {"agree": 2, "disagree": 0}, "on_each_pair's_order": {"agree": 1, "disagree": 0}, "mean_difference": -0.065, "mean_absolute_difference_as_percent_of_the_mean_size": 13.7, "mean_absolute_difference_in_changes_between_members_as_percent_of_their_mean_size": 42.9}, "RPBE against r²SCAN+rVV10": {"on_each_member's_sign": {"agree": 2, "disagree": 0}, "on_each_pair's_order": {"agree": 0, "disagree": 0, "too_close_to_tell": 1}, "mean_difference": -0.08, "mean_absolute_difference_as_percent_of_the_mean_size": 16.8, "mean_absolute_difference_in_changes_between_members_as_percent_of_their_mean_size": 142.9}}}, {"quantity": "the largest rise on the whole way from the reactants to the products, any desorption included, in eV", "methods_and_checks": ["A model of a step in thermal atomic layer etching. Materials and reagents are varied systematically, so this pair needn't be a known or workable etch. A star marks what is bound to the surface. Each gas is the one written molecule, though some would condense or form dimers, as those of Al and Ga do strongly. Plane-wave PAW DFT on slabs in the DFT code, with no zero-point terms. A learned potential proposed the structures, r²SCAN+rVV10 converged them, and any other method is a single point on those. This sort missed our check against the temperatures at which chlorosilanes begin to exchange Cl for F on fluoride powders, which tests only an order. Over 14 cases, the path's highest point over the free reagent in r²SCAN+rVV10 put 16 of 22 like pairs (73%) in the measured order, where the mark was 75% and chance gives 50%. No other reagent or sort of surface was tested. Si(CH₃)₄, which doesn't react, lay above SiCl₄ on 5 of the 5 fluorides that have both values, where the mark was 5 of 6. No single step's measured barrier was found. RPBE has no dispersion term, so can put a state that dispersion binds, as it does a large adsorbed molecule, far too high. The methods' agreement is therefore also counted without it. A search with twice the effort and another seed led DFT to a highest saddle or a product over 0.1 eV lower in 8 of 28 repeated cases (by up to 1.19 eV), and to another sort of outcome in 3. On bare oxides alone, it found a lower one in 4 of 7. "], "members": [{"member": "CH₃", "note": "F* + Al(CH₃)₃ → CH₃* + AlF(CH₃)₂. Al goes to a bridging F that isn't bonded to that Ga atom. The path starts with the metal atom's site already opened, whose barrier is unknown. In r²SCAN+rVV10 this path's own products lie 1.1 eV above the saddle. Its path's highest saddle is another motion's. It's on the prepared surface, which can rebuild to a lower form. In r²SCAN+rVV10 it is the leaving molecule's desorption (with any later settling of the surface), after the exchange, from the most strongly bound state that a separate search found, into which no path was calculated. Along the path alone it's 1.81 eV. Its own record lists a doubt. DFT also found a path with no barrier, whose end or products lie higher.", "r²SCAN+rVV10": 2.54, "HSE06-D3(BJ)": 2.2, "rev-vdW-DF2": 1.91, "RPBE": 0.57, "ωB97M-V": 2.47}, {"member": "Cl", "note": "F* + AlCl(CH₃)₂ → Cl* + AlF(CH₃)₂. Al goes to a terminal F that isn't bonded to that Ga atom. The Al–F bond is already made at the path's start, and its forming may have a barrier. In r²SCAN+rVV10 this path's own products lie 1.4 eV above the saddle. Once the gas had left, the ligand moved to another atom. It's on the prepared surface, which can rebuild to a lower form. In r²SCAN+rVV10 it is the leaving molecule's desorption (with any later settling of the surface), after the exchange, from the most strongly bound state that a separate search found, into which no path was calculated. Along the path alone it's 1.87 eV.", "r²SCAN+rVV10": 2.69, "HSE06-D3(BJ)": 2.48, "rev-vdW-DF2": 2.17, "RPBE": 1.04, "ωB97M-V": 2.58}, {"member": "H", "note": "F* + AlH(CH₃)₂ → H* + AlF(CH₃)₂. Al goes to a bridging F of the same Ga atom. In r²SCAN+rVV10 this path's own products lie 1.3 eV above the saddle. It's on the prepared surface, which can rebuild to a lower form. In r²SCAN+rVV10 it is the leaving molecule's desorption (with any later settling of the surface), after the exchange, from the most strongly bound state that a separate search found, into which no path was calculated. Along the path alone it's 1.80 eV. ", "HSE06-D3(BJ)": 2.08, "rev-vdW-DF2": 1.82, "RPBE": 1.05}]}, {"quantity": "the saddle's energy from the gas, in eV", "methods_and_checks": ["A model of a step in thermal atomic layer etching. Materials and reagents are varied systematically, so this pair needn't be a known or workable etch. A star marks what is bound to the surface. Each gas is the one written molecule, though some would condense or form dimers, as those of Al and Ga do strongly. Plane-wave PAW DFT on slabs in the DFT code, with no zero-point terms. A learned potential proposed the structures, r²SCAN+rVV10 converged them, and any other method is a single point on those. This sort missed our check against the temperatures at which chlorosilanes begin to exchange Cl for F on fluoride powders, which tests only an order. Over 14 cases, the path's highest point over the free reagent in r²SCAN+rVV10 put 16 of 22 like pairs (73%) in the measured order, where the mark was 75% and chance gives 50%. No other reagent or sort of surface was tested. Si(CH₃)₄, which doesn't react, lay above SiCl₄ on 5 of the 5 fluorides that have both values, where the mark was 5 of 6. No single step's measured barrier was found. RPBE has no dispersion term, so can put a state that dispersion binds, as it does a large adsorbed molecule, far too high. The methods' agreement is therefore also counted without it. A search with twice the effort and another seed led DFT to a highest saddle or a product over 0.1 eV lower in 8 of 28 repeated cases (by up to 1.19 eV), and to another sort of outcome in 3. On bare oxides alone, it found a lower one in 4 of 7. "], "members": [{"member": "CH₃", "note": "F* + Al(CH₃)₃ → CH₃* + AlF(CH₃)₂. Al goes to a bridging F that isn't bonded to that Ga atom. The path starts with the metal atom's site already opened, whose barrier is unknown. In r²SCAN+rVV10 this path's own products lie 1.1 eV above the saddle. It's on the prepared surface, which can rebuild to a lower form. Its path's highest saddle is another motion's."}, {"member": "Cl", "note": "F* + AlCl(CH₃)₂ → Cl* + AlF(CH₃)₂. Al goes to a terminal F that isn't bonded to that Ga atom. The Al–F bond is already made at the path's start, and its forming may have a barrier. In r²SCAN+rVV10 this path's own products lie 1.4 eV above the saddle. Once the gas had left, the ligand moved to another atom. It's on the prepared surface, which can rebuild to a lower form.", "r²SCAN+rVV10": -1.97, "HSE06-D3(BJ)": -1.82, "rev-vdW-DF2": -1.6, "RPBE": -0.34, "ωB97M-V": -1.96}, {"member": "H", "note": "F* + AlH(CH₃)₂ → H* + AlF(CH₃)₂. Al goes to a bridging F of the same Ga atom. In r²SCAN+rVV10 this path's own products lie 1.3 eV above the saddle. It's on the prepared surface, which can rebuild to a lower form.", "r²SCAN+rVV10": -2.34, "HSE06-D3(BJ)": -2.29, "rev-vdW-DF2": -2.07, "RPBE": -1.18}], "agreement": {"margin": 0.03, "all methods but RPBE": {"on_each_member's_sign": {"agree": 2, "disagree": 0}, "on_each_pair's_order": {"agree": 1, "disagree": 0}}, "all methods": {"on_each_member's_sign": {"agree": 2, "disagree": 0}, "on_each_pair's_order": {"agree": 1, "disagree": 0}}, "HSE06-D3(BJ) against r²SCAN+rVV10": {"on_each_member's_sign": {"agree": 2, "disagree": 0}, "on_each_pair's_order": {"agree": 1, "disagree": 0}, "mean_difference": 0.1, "mean_absolute_difference_as_percent_of_the_mean_size": 4.6, "mean_absolute_difference_in_changes_between_members_as_percent_of_their_mean_size": 27.0}, "rev-vdW-DF2 against r²SCAN+rVV10": {"on_each_member's_sign": {"agree": 2, "disagree": 0}, "on_each_pair's_order": {"agree": 1, "disagree": 0}, "mean_difference": 0.32, "mean_absolute_difference_as_percent_of_the_mean_size": 14.8, "mean_absolute_difference_in_changes_between_members_as_percent_of_their_mean_size": 27.0}, "RPBE against r²SCAN+rVV10": {"on_each_member's_sign": {"agree": 2, "disagree": 0}, "on_each_pair's_order": {"agree": 1, "disagree": 0}, "mean_difference": 1.4, "mean_absolute_difference_as_percent_of_the_mean_size": 64.7, "mean_absolute_difference_in_changes_between_members_as_percent_of_their_mean_size": 127.0}}}, {"quantity": "the adsorption energy, in eV", "methods_and_checks": ["A model of a step in thermal atomic layer etching. Materials and reagents are varied systematically, so this pair needn't be a known or workable etch. A star marks what is bound to the surface. Each gas is the one written molecule, though some would condense or form dimers, as those of Al and Ga do strongly. Plane-wave PAW DFT on slabs in the DFT code, with no zero-point terms. A learned potential proposed the structures, r²SCAN+rVV10 converged them, and any other method is a single point on those. This sort missed our check against the temperatures at which chlorosilanes begin to exchange Cl for F on fluoride powders, which tests only an order. Over 14 cases, the path's highest point over the free reagent in r²SCAN+rVV10 put 16 of 22 like pairs (73%) in the measured order, where the mark was 75% and chance gives 50%. No other reagent or sort of surface was tested. Si(CH₃)₄, which doesn't react, lay above SiCl₄ on 5 of the 5 fluorides that have both values, where the mark was 5 of 6. No single step's measured barrier was found. RPBE has no dispersion term, so can put a state that dispersion binds, as it does a large adsorbed molecule, far too high. The methods' agreement is therefore also counted without it. A search with twice the effort and another seed led DFT to a highest saddle or a product over 0.1 eV lower in 8 of 28 repeated cases (by up to 1.19 eV), and to another sort of outcome in 3. On bare oxides alone, it found a lower one in 4 of 7. "], "members": [{"member": "CH₃", "note": "F* + Al(CH₃)₃ → CH₃* + AlF(CH₃)₂. The gas is bound as an adduct, by its Al to the surface's F. A ligand has all but passed to the surface. It's on the prepared surface, which can rebuild to a lower form. Its own record lists a doubt.", "r²SCAN+rVV10": -2.4, "HSE06-D3(BJ)": -2.41, "rev-vdW-DF2": -2.13, "RPBE": -1.32, "ωB97M-V": -2.32}, {"member": "Cl", "note": "F* + AlCl(CH₃)₂ → Cl* + AlF(CH₃)₂. The gas is bound as an adduct, by its Al to the surface's F. Once the gas had left, the ligand moved to another atom. It's on the prepared surface, which can rebuild to a lower form.", "r²SCAN+rVV10": -2.41, "HSE06-D3(BJ)": -2.27, "rev-vdW-DF2": -1.99, "RPBE": -0.75, "ωB97M-V": -2.32}, {"member": "H", "note": "F* + AlH(CH₃)₂ → H* + AlF(CH₃)₂. The gas is bound as an adduct, by its Al to the surface's F. It's on the prepared surface, which can rebuild to a lower form.", "r²SCAN+rVV10": -2.85, "HSE06-D3(BJ)": -2.75, "rev-vdW-DF2": -2.5, "RPBE": -1.55}], "agreement": {"margin": 0.03, "all methods but RPBE": {"on_each_member's_sign": {"agree": 3, "disagree": 0}, "on_each_pair's_order": {"agree": 2, "disagree": 0, "too_close_to_tell": 1}}, "all methods": {"on_each_member's_sign": {"agree": 3, "disagree": 0}, "on_each_pair's_order": {"agree": 2, "disagree": 0, "too_close_to_tell": 1}}, "HSE06-D3(BJ) against r²SCAN+rVV10": {"on_each_member's_sign": {"agree": 3, "disagree": 0}, "on_each_pair's_order": {"agree": 2, "disagree": 0, "too_close_to_tell": 1}, "mean_difference": 0.0767, "mean_absolute_difference_as_percent_of_the_mean_size": 3.3, "mean_absolute_difference_in_changes_between_members_as_percent_of_their_mean_size": 33.3}, "rev-vdW-DF2 against r²SCAN+rVV10": {"on_each_member's_sign": {"agree": 3, "disagree": 0}, "on_each_pair's_order": {"agree": 2, "disagree": 0, "too_close_to_tell": 1}, "mean_difference": 0.347, "mean_absolute_difference_as_percent_of_the_mean_size": 13.6, "mean_absolute_difference_in_changes_between_members_as_percent_of_their_mean_size": 33.3}, "ωB97M-V against r²SCAN+rVV10": {"on_each_member's_sign": {"agree": 2, "disagree": 0}, "on_each_pair's_order": {"agree": 0, "disagree": 0, "too_close_to_tell": 1}, "mean_difference": 0.085, "mean_absolute_difference_as_percent_of_the_mean_size": 3.5, "mean_absolute_difference_in_changes_between_members_as_percent_of_their_mean_size": null}, "RPBE against r²SCAN+rVV10": {"on_each_member's_sign": {"agree": 3, "disagree": 0}, "on_each_pair's_order": {"agree": 2, "disagree": 0, "too_close_to_tell": 1}, "mean_difference": 1.35, "mean_absolute_difference_as_percent_of_the_mean_size": 52.7, "mean_absolute_difference_in_changes_between_members_as_percent_of_their_mean_size": 128.9}}}, {"quantity": "the reaction energy, in eV", "methods_and_checks": ["A model of a step in thermal atomic layer etching. Materials and reagents are varied systematically, so this pair needn't be a known or workable etch. A star marks what is bound to the surface. Each gas is the one written molecule, though some would condense or form dimers, as those of Al and Ga do strongly. Plane-wave PAW DFT on slabs in the DFT code, with no zero-point terms. A learned potential proposed the structures, r²SCAN+rVV10 converged them, and any other method is a single point on those. This sort missed our check against the temperatures at which chlorosilanes begin to exchange Cl for F on fluoride powders, which tests only an order. Over 14 cases, the path's highest point over the free reagent in r²SCAN+rVV10 put 16 of 22 like pairs (73%) in the measured order, where the mark was 75% and chance gives 50%. No other reagent or sort of surface was tested. Si(CH₃)₄, which doesn't react, lay above SiCl₄ on 5 of the 5 fluorides that have both values, where the mark was 5 of 6. No single step's measured barrier was found. RPBE has no dispersion term, so can put a state that dispersion binds, as it does a large adsorbed molecule, far too high. The methods' agreement is therefore also counted without it. A search with twice the effort and another seed led DFT to a highest saddle or a product over 0.1 eV lower in 8 of 28 repeated cases (by up to 1.19 eV), and to another sort of outcome in 3. On bare oxides alone, it found a lower one in 4 of 7. "], "members": [{"member": "CH₃", "note": "F* + Al(CH₃)₃ → CH₃* + AlF(CH₃)₂. It's on the prepared surface, which can rebuild to a lower form. Its own record lists a doubt.", "r²SCAN+rVV10": -1.12, "HSE06-D3(BJ)": -1.35, "rev-vdW-DF2": -1.34, "RPBE": -1.49, "ωB97M-V": -1.11}, {"member": "Cl", "note": "F* + AlCl(CH₃)₂ → Cl* + AlF(CH₃)₂. It's on the prepared surface, which can rebuild to a lower form. The surface after is in the lowest form that was found with the ligand on that atom, and not the path's own.", "r²SCAN+rVV10": -0.6, "rev-vdW-DF2": -0.63, "RPBE": -0.43, "HSE06-D3(BJ)": -0.68, "ωB97M-V": -0.6}, {"member": "H", "note": "F* + AlH(CH₃)₂ → H* + AlF(CH₃)₂. It's on the prepared surface, which can rebuild to a lower form.", "r²SCAN+rVV10": -1.05, "HSE06-D3(BJ)": -1.29, "rev-vdW-DF2": -1.29, "RPBE": -1.62}], "agreement": {"margin": 0.03, "all methods but RPBE": {"on_each_member's_sign": {"agree": 3, "disagree": 0}, "on_each_pair's_order": {"agree": 3, "disagree": 0}}, "all methods": {"on_each_member's_sign": {"agree": 3, "disagree": 0}, "on_each_pair's_order": {"agree": 2, "disagree": 1}}, "HSE06-D3(BJ) against r²SCAN+rVV10": {"on_each_member's_sign": {"agree": 3, "disagree": 0}, "on_each_pair's_order": {"agree": 3, "disagree": 0}, "mean_difference": -0.183, "mean_absolute_difference_as_percent_of_the_mean_size": 19.9, "mean_absolute_difference_in_changes_between_members_as_percent_of_their_mean_size": 30.8}, "rev-vdW-DF2 against r²SCAN+rVV10": {"on_each_member's_sign": {"agree": 3, "disagree": 0}, "on_each_pair's_order": {"agree": 3, "disagree": 0}, "mean_difference": -0.163, "mean_absolute_difference_as_percent_of_the_mean_size": 17.7, "mean_absolute_difference_in_changes_between_members_as_percent_of_their_mean_size": 40.4}, "ωB97M-V against r²SCAN+rVV10": {"on_each_member's_sign": {"agree": 2, "disagree": 0}, "on_each_pair's_order": {"agree": 1, "disagree": 0}, "mean_difference": 0.005, "mean_absolute_difference_as_percent_of_the_mean_size": 0.6, "mean_absolute_difference_in_changes_between_members_as_percent_of_their_mean_size": 1.9}, "RPBE against r²SCAN+rVV10": {"on_each_member's_sign": {"agree": 3, "disagree": 0}, "on_each_pair's_order": {"agree": 2, "disagree": 1}, "mean_difference": -0.257, "mean_absolute_difference_as_percent_of_the_mean_size": 40.1, "mean_absolute_difference_in_changes_between_members_as_percent_of_their_mean_size": 142.3}}}]}